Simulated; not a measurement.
{"formula": "V4Cr3Ir", "space_group": "P4/mmm", "property": "plasma frequency and Fermi velocity", "method": {"name": "r²SCAN", "program": "The DFT code and BoltzTraP2 26.3.1", "known_error": "In our tests on 28 metals, its plasma frequencies missed the measured ones by 13% in the median and were mostly too high, most of all in the magnets Fe and FeSn, at 1.7 and 2.6 times the measured."}, "notes": ["BoltzTraP2 interpolated the bands from 3300 irreducible k-points. The sums over the Fermi surface are at 300 K, without spin–orbit coupling. The plasma frequency is Drude's, unscreened. All electrons are taken to have one mean free path λ, which isn't calculated. Correlations that make electrons heavier are left out.", "These are the figures of the magnetic order that is given, and can change much with that order.", "The remaining notes are on the crystal's structure and ground state.", "r²SCAN puts the magnetic metals Cr, Fe and Co too low in energy beside many of their compounds, so one that has been made can seem unstable, most of all where that element is among its competing phases.", "r²SCAN can give a metal moments that are too large, or that the real one lacks, and can choose the wrong order."], "values": {"plasma_frequency_eV": 3.86, "rms_fermi_velocity_1e5_m_per_s": 4.79, "resistivity_times_mean_free_path_1e-16_ohm_m2": 17.5, "lowest_plasma_frequency_eV": 3.83, "highest_plasma_frequency_eV": 3.91, "resistivity_times_mean_free_path_along_best_axis_1e-16_ohm_m2": 16.6, "resistivity_times_mean_free_path_along_worst_axis_1e-16_ohm_m2": 18.0, "spin_polarisation_of_current_percent": -30}, "structure": {"cell": {"a": 4.181, "c": 5.925}, "sites": [["V", "4i", 0, 0.5, 0.2438], ["Cr", "1a", 0, 0, 0], ["Cr", "1b", 0, 0, 0.5], ["Cr", "1c", 0.5, 0.5, 0], ["Ir", "1d", 0.5, 0.5, 0.5]], "relaxed_in": "r²SCAN", "starting_structure": "a calculated one from the Alexandria database"}, "ground_state": {"method": "r²SCAN", "program": "dft", "energy_above_hull_meV_per_atom": 42, "magnetic_order": "ferrimagnetic"}, "notes_on_the_results": {"notes": ["The plasma frequency is 3.83 eV in the ab plane and 3.91 along c, with a root mean square of 3.86.", "The resistivity times λ is 18.0 × 10⁻¹⁶ Ω m² in the ab plane and 16.6 along c, with a harmonic mean of 17.5.", "The mean plasma frequency is 2.29 eV for the majority spin and 3.11 eV for the minority spin, which add in squares. In these sums the two spins have 0.09 and 0.23 states per eV and atom, with root-mean-square velocities of 5.39 and 4.54 × 10⁵ m/s. With one relaxation time, the current's spin polarisation is 30%, in favour of the minority spin."]}, "run_times": {"this_property": ["r²SCAN single point with band energies, 14 runs (8 atoms, 864 k-points, spin-polarised): from 13 s (bands at 84 k-points) to 44 s (bands at 612 k-points) on 16 vCPUs, summing to 5.8 min.", "BoltzTraP2, band interpolation and Boltzmann transport, 4 runs (8 atoms): from 7 s (20 bands, 189 irreducible k-points) to 21 s (20 bands, 1,224 irreducible k-points) on 4 vCPUs (AMD EPYC), summing to 50 s.", "BoltzTraP2, band interpolation and Boltzmann transport (8 atoms, 20 bands, 3,300 irreducible k-points): 71 s on 32 vCPUs (Intel Xeon).", "Together these used 2.2 vCPU-hours."]}}